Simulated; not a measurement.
{"formula": "V2W5Mo", "space_group": "Pbam", "property": "orbital make-up of the electronic states", "method": {"name": "r²SCAN, with Löwdin's projections of the states", "program": "our DFT code", "known_error": "In our tests on 61 crystals, our DFT code and VASP agreed within 0.05 eV on a centre and 1 point on a share nine times in ten, but another choice of orbitals often changes a share by 10 to 60% of itself, and typically moves a centre by 0.1 eV, or by 0.3 for an early metal's d and 0.7 for a metal's p."}, "notes": ["Our DFT code projects the states on free atoms' orbitals, made orthogonal by Löwdin's method, and our own script averages over energy, so counts and shares are approximate.", "A shell's centre is the mean energy of the middle 80% of its filled states, over all its element's atoms, and its marks are the means around their 10% and 90% points. Its count includes its share of the bonds, so a formally empty shell has one too.", "Energies are from the Fermi level, and states are counted down to −17 eV. A shell may have gaps between its marks, so its centre is a mean and needn't be a level. Weight in a distant band can pull a mark far out, and the centre too.", "Densities of states are of both spins, and are converged to about 5%, except beside narrow peaks and in dips. Those at the Fermi level are averaged over about 0.1 eV, so beside a steep edge they take in its tail.", "The rest of the states lies in shells that aren't named, such as most elements' outer s, or in no orbital, as between the atoms. Most metals' empty p shells aren't projected on, so their neighbours' counts and shares take in part of that weight.", "These states are calculated without spin–orbit coupling, which would split W 5d."], "values": {"filled_shells": {"V 3d": {"electrons_per_atom": 3.9, "centre_eV": -1.76, "lower_mark_eV": -4.0, "upper_mark_eV": -0.6}, "W 5d": {"electrons_per_atom": 5.0, "centre_eV": -2.73, "lower_mark_eV": -4.8, "upper_mark_eV": -0.9}, "Mo 4d": {"electrons_per_atom": 5.3, "centre_eV": -2.52, "lower_mark_eV": -4.6, "upper_mark_eV": -0.8}}, "states_at_the_fermi_level_per_eV_per_atom": 0.38, "mean_states_per_eV_per_atom_in_ranges_from_the_fermi_level": {"−1.5 to 0 eV": 1.02, "−0.3 to 0 eV": 0.45, "0 to 0.3 eV": 0.37, "0 to 1.5 eV": 0.58}, "shares_at_the_fermi_level_percent": {"W 5d": 42, "V 3d": 27, "Mo 4d": 10, "the rest": 21}, "states_at_the_fermi_level_per_eV_per_atom_of_its_element": {"V 3d": 0.42, "W 5d": 0.25, "Mo 4d": 0.29}}, "structure": {"cell": {"a": 6.243, "b": 12.472, "c": 3.123}, "sites": [["V", "4g", 0.2492, 0.3753, 0], ["W", "2b", 0, 0, 0.5], ["W", "4g", 0.2495, 0.6248, 0], ["W", "4h", 0.0004, 0.7505, 0.5], ["Mo", "2d", 0, 0.5, 0.5]], "relaxed_in": "r²SCAN", "starting_structure": "a calculated one from the Alexandria database"}, "ground_state": {"method": "r²SCAN", "program": "our DFT code", "energy_above_hull_meV_per_atom": 12, "magnetic_order": "none"}, "notes_on_the_results": {"notes": ["Within 1.5 eV of the Fermi level the density of states, per eV and atom and averaged over about 0.1 eV, is highest (1.41) at −0.85 eV. Within 1.5 eV of the Fermi level it is lowest (0.36) at +0.10 eV."]}, "run_times": {"this_property": ["Our DFT code, r²SCAN single point with density of states (16 atoms, 198 k-points, 1,386-point k-mesh for the density of states): 85 s on 16 vCPUs (Intel Xeon)."]}}